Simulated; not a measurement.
{"material": "amorphous Si₀.₇Ge₀.₃O₂ on GaN", "family": "amorphous insulators on GaN and silicon carbide", "design": {"channel": "GaN", "host": "Si", "guest": "Ge", "share": 0.3, "nitrogen": 0}, "what": "one cell of amorphous Si₀.₇Ge₀.₃O₂", "formula": "Ge12O80Si28", "method": "Quenched from the melt with the learned potential PET-MAD, which also gave the vibrations, and relaxed with its cell in r²SCAN (our DFT code). The gap with vibrations is from one snapshot, so its difference from the gap at rest is noisy. A gap is at Γ. It passes over one filled level for every 20 anions, and up to as many empty ones that are spread over fewer than ten atoms. The optical permittivity is from r²SCAN in VASP.", "check_against_measurements": {"summary": "Barriers for holes were compared with 18 photoemission values from three groups, mostly of simple oxides on GaN. A change of insulator within one group's values was 0.63 eV off, against 1.03 eV for predicting no change, but among the metal oxides alone it was hardly better than predicting no change. Barriers for electrons failed the same check (1.6 eV off, no better than no change), and oxynitrides, the interface's own dipole and the other properties are unchecked.", "properties": {"barrier for holes": {"bar": "missed, with an error in a change of 0.63 eV, where 0.5 was allowed and predicting no change gives 1.03", "least_change_taken_as_resolved": "0.65 eV"}}, "failed": {"barrier for electrons": "an error in a change of 1.63 eV, against a bar of 0.50 and 1.60 for predicting no change"}}, "known_limit": "Against 12 measured cases on GaN and SiC, ten of this method's conduction edges were within about 0.8 eV, as often high as low. MgO's was about 3 eV too low, and that of an oxide of Al and Ti 1.5 eV too high. So a change in the barrier for electrons between insulators was no better than predicting none.", "caveats": ["By our own rule, a cell is partly crystallised if its cations' strongest Bragg peak is over half a perfect crystal's. Glassy ones have 0.15 to 0.4 of it, and some lie between.", "The hybrid's gaps of these glasses can miss those of real films by about 2 eV either way. Silica's is 9.9 eV against a measured 8.9 (Afanas'ev and Stesmans, 2000), and MgO's barriers on GaN are 2.3 eV for holes and 0.1 for electrons, against a measured 1.2 and 2.8 (Supardan and colleagues, 2019)."], "quench_ps": 13.8, "partly_crystallised": false, "density_g_cm3": 2.626, "optical_permittivity_zz": 2.22, "gap_ev": {"r2scan": 4.813, "hse06": 6.032, "dielectric_dependent_pbe0": 8.986, "dielectric_dependent_pbe0_with_vibrations": 8.698}, "cations": {"Ge": {"anions_around": 4.0, "median_bond_angstrom": 1.743}, "Si": {"anions_around": 4.0, "median_bond_angstrom": 1.619}}, "largest_force_left_ev_angstrom": 0.032, "structure_from_learned_potential": {"lattice_angstrom": [[12.316, 0.0, 0.0], [0.0, 12.316, 0.0], [0.0, 0.0, 12.316]], "sites_fractional": [["Ge", 0.4879, 0.9063, 0.1984], ["O", 0.1441, 0.2593, 0.1615], ["Ge", 0.6983, 0.565, 0.3684], ["O", 0.4026, 0.426, 0.6906], ["O", 0.2023, 0.4785, 0.6023], ["O", 0.8151, 0.5945, 0.446], ["O", 0.8963, 0.5641, 0.2229], ["Si", 0.4574, 0.2269, 0.3442], ["O", 0.2141, 0.3772, 0.7832], ["Ge", 0.3401, 0.8048, 0.5379], ["O", 0.2317, 0.4947, 0.9694], ["O", 0.7837, 0.2535, 0.6848], ["O", 0.1209, 0.3127, 0.9579], ["O", 0.3706, 0.8235, 0.7903], ["Si", 0.7137, 0.7636, 0.2195], ["O", 0.6722, 0.3651, 0.0052], ["O", 0.7142, 0.0172, 0.4289], ["O", 0.0068, 0.7429, 0.1699], ["O", 0.7767, 0.8133, 0.3238], ["O", 0.6574, 0.6538, 0.2693], ["O", 0.3483, 0.9507, 0.2415], ["O", 0.7511, 0.7551, 0.8409], ["O", 0.9337, 0.6564, 0.8124], ["O", 0.7999, 0.7256, 0.1263], ["O", 0.5622, 0.7652, 0.9492], ["Ge", 0.6619, 0.9998, 0.0837], ["Si", 0.1689, 0.3746, 0.2199], ["O", 0.7303, 0.1157, 0.0293], ["Ge", 0.0338, 0.0506, 0.3218], ["Si", 0.8473, 0.7375, 0.7549], ["Si", 0.0317, 0.3069, 0.3884], ["O", 0.2919, 0.4089, 0.1934], ["Si", 0.0593, 0.0308, 0.0595], ["O", 0.149, 0.3553, 0.3503], ["O", 0.4831, 0.6274, 0.8054], ["O", 0.8391, 0.4755, 0.8978], ["Si", 0.5081, 0.134, 0.7031], ["Si", 0.8447, 0.572, 0.5713], ["O", 0.2123, 0.8536, 0.5792], ["O", 0.5635, 0.1521, 0.3547], ["O", 0.8088, 0.0887, 0.8297], ["Si", 0.9134, 0.9423, 0.6224], ["Si", 0.5031, 0.3733, 0.7623], ["O", 0.8857, 0.8801, 0.5095], ["Si", 0.5033, 0.6502, 0.9366], ["O", 0.9075, 0.9941, 0.31], ["O", 0.0216, 0.3448, 0.5176], ["O", 0.6945, 0.4258, 0.3263], ["Si", 0.6541, 0.8335, 0.8849], ["O", 0.8082, 0.6715, 0.6465], ["Ge", 0.1266, 0.7881, 0.1111], ["O", 0.2458, 0.0769, 0.5665], ["O", 0.518, 0.9996, 0.0915], ["O", 0.5432, 0.9409, 0.3278], ["Ge", 0.1522, 0.9749, 0.5397], ["Si", 0.1549, 0.4201, 0.8933], ["Si", 0.608, 0.398, 0.4261], ["Si", 0.7649, 0.1241, 0.7118], ["Si", 0.9421, 0.5582, 0.8982], ["Si", 0.3304, 0.172, 0.54], ["O", 0.4201, 0.2375, 0.2198], ["O", 0.8674, 0.252, 0.9399], ["Si", 0.5603, 0.4321, 0.9963], ["Si", 0.2613, 0.6227, 0.9526], ["Ge", 0.4686, 0.9041, 0.7278], ["O", 0.6988, 0.0425, 0.219], ["O", 0.0366, 0.9904, 0.6195], ["O", 0.449, 0.885, 0.5862], ["O", 0.632, 0.845, 0.1591], ["O", 0.4933, 0.4114, 0.8854], ["O", 0.2772, 0.2792, 0.5982], ["O", 0.0483, 0.4892, 0.8601], ["O", 0.3307, 0.787, 0.3999], ["O", 0.3525, 0.6793, 0.6084], ["O", 0.4797, 0.396, 0.0924], ["O", 0.2053, 0.7871, 0.2272], ["O", 0.8058, 0.4556, 0.617], ["O", 0.4517, 0.1501, 0.5855], ["O", 0.6216, 0.4002, 0.7127], ["Si", 0.279, 0.3867, 0.6707], ["O", 0.665, 0.3241, 0.5196], ["O", 0.4276, 0.7731, 0.2075], ["Si", 0.9129, 0.6613, 0.133], ["Si", 0.185, 0.2308, 0.0384], ["O", 0.942, 0.0588, 0.0043], ["O", 0.9499, 0.6067, 0.0193], ["O", 0.6355, 0.1063, 0.6935], ["O", 0.4943, 0.3456, 0.3904], ["O", 0.0233, 0.1784, 0.3853], ["O", 0.9003, 0.8522, 0.7183], ["O", 0.8782, 0.3825, 0.1143], ["O", 0.4439, 0.0376, 0.7642], ["O", 0.5965, 0.5264, 0.4659], ["O", 0.0942, 0.9056, 0.0389], ["O", 0.6004, 0.8784, 0.7716], ["O", 0.3836, 0.6477, 0.9922], ["O", 0.0747, 0.4584, 0.1807], ["Ge", 0.8121, 0.37, 0.9899], ["Si", 0.8366, 0.1239, 0.9541], ["O", 0.0707, 0.0557, 0.1881], ["O", 0.833, 0.0456, 0.6318], ["O", 0.487, 0.2439, 0.7695], ["O", 0.1755, 0.699, 0.0132], ["Si", 0.6278, 0.0398, 0.3304], ["O", 0.2533, 0.6358, 0.8195], ["Si", 0.3785, 0.3256, 0.1332], ["Ge", 0.3653, 0.6868, 0.7493], ["Si", 0.7193, 0.357, 0.635], ["Ge", 0.0707, 0.464, 0.567], ["O", 0.3498, 0.1905, 0.4119], ["O", 0.5811, 0.5618, 0.9951], ["O", 0.7032, 0.9224, 0.9662], ["O", 0.152, 0.1094, 0.006], ["O", 0.9397, 0.3707, 0.3193], ["Ge", 0.8179, 0.9271, 0.3947], ["O", 0.1233, 0.9749, 0.4005], ["O", 0.314, 0.2605, 0.0372], ["Si", 0.9448, 0.4428, 0.2076], ["Si", 0.3224, 0.8252, 0.2725], ["O", 0.9825, 0.5678, 0.5791]]}, "structure_after_r2scan": {"lattice_angstrom": [[12.196, 0.273, -0.029], [0.273, 12.453, 0.176], [-0.029, 0.176, 12.239]], "sites_fractional": [["Ge", 0.453, 0.9428, 0.1889], ["O", 0.1579, 0.2486, 0.1794], ["Ge", 0.6915, 0.5857, 0.3703], ["O", 0.4002, 0.4175, 0.6871], ["O", 0.1963, 0.4767, 0.612], ["O", 0.8052, 0.6017, 0.4555], ["O", 0.9028, 0.5627, 0.2266], ["Si", 0.4646, 0.2379, 0.3551], ["O", 0.2206, 0.3639, 0.7925], ["Ge", 0.347, 0.8034, 0.5271], ["O", 0.2369, 0.4907, 0.9666], ["O", 0.7855, 0.2484, 0.6708], ["O", 0.1281, 0.3104, 0.9741], ["O", 0.3661, 0.8202, 0.7782], ["Si", 0.7352, 0.7819, 0.2143], ["O", 0.6744, 0.3549, 0.0011], ["O", 0.6866, 0.9795, 0.4225], ["O", 0.0134, 0.7339, 0.1612], ["O", 0.8236, 0.8308, 0.2977], ["O", 0.6653, 0.6937, 0.2836], ["O", 0.3081, 0.9461, 0.2242], ["O", 0.7578, 0.7624, 0.8541], ["O", 0.9333, 0.6488, 0.8139], ["O", 0.804, 0.721, 0.1191], ["O", 0.5627, 0.7589, 0.9503], ["Ge", 0.6556, 0.0014, 0.0844], ["Si", 0.1741, 0.3672, 0.2286], ["O", 0.7474, 0.0997, 0.0353], ["Ge", 0.023, 0.0621, 0.3275], ["Si", 0.8455, 0.7369, 0.7605], ["Si", 0.0366, 0.3102, 0.3985], ["O", 0.2961, 0.4004, 0.1981], ["Si", 0.0663, 0.0267, 0.0641], ["O", 0.1521, 0.3603, 0.3603], ["O", 0.4908, 0.6268, 0.8016], ["O", 0.8415, 0.4687, 0.9002], ["Si", 0.5047, 0.1287, 0.7084], ["Si", 0.8343, 0.5758, 0.5819], ["O", 0.2182, 0.8537, 0.569], ["O", 0.57, 0.1607, 0.3854], ["O", 0.8131, 0.0956, 0.8277], ["Si", 0.9136, 0.9353, 0.6208], ["Si", 0.5, 0.3626, 0.7634], ["O", 0.8845, 0.8743, 0.5094], ["Si", 0.5067, 0.6468, 0.9335], ["O", 0.8865, 0.0439, 0.353], ["O", 0.0198, 0.3469, 0.5271], ["O", 0.6893, 0.4532, 0.3175], ["Si", 0.6471, 0.8339, 0.8836], ["O", 0.7957, 0.6741, 0.6566], ["Ge", 0.1345, 0.7745, 0.1038], ["O", 0.2396, 0.0787, 0.553], ["O", 0.506, 0.0145, 0.0792], ["O", 0.5004, 0.9813, 0.3163], ["Ge", 0.1509, 0.9748, 0.5331], ["Si", 0.1605, 0.4119, 0.8996], ["Si", 0.6047, 0.418, 0.4175], ["Si", 0.7655, 0.123, 0.7075], ["Si", 0.9433, 0.5488, 0.8993], ["Si", 0.324, 0.1736, 0.54], ["O", 0.4386, 0.2339, 0.2262], ["O", 0.876, 0.2452, 0.9508], ["Si", 0.561, 0.4259, 0.9937], ["Si", 0.2635, 0.6162, 0.942], ["Ge", 0.4655, 0.8993, 0.7184], ["O", 0.672, 0.0654, 0.2182], ["O", 0.0362, 0.9825, 0.617], ["O", 0.4498, 0.8861, 0.5753], ["O", 0.6555, 0.8713, 0.1583], ["O", 0.4916, 0.4069, 0.8839], ["O", 0.267, 0.2755, 0.6032], ["O", 0.0507, 0.479, 0.859], ["O", 0.3396, 0.7843, 0.3887], ["O", 0.3639, 0.6781, 0.5988], ["O", 0.4817, 0.3929, 0.0923], ["O", 0.2248, 0.75, 0.2123], ["O", 0.7994, 0.4592, 0.6276], ["O", 0.4447, 0.1469, 0.591], ["O", 0.6179, 0.3854, 0.7115], ["Si", 0.2761, 0.3798, 0.6752], ["O", 0.6699, 0.3431, 0.5094], ["O", 0.4418, 0.7991, 0.1967], ["Si", 0.9193, 0.6544, 0.1301], ["Si", 0.1946, 0.2238, 0.0539], ["O", 0.9579, 0.0487, 0.9881], ["O", 0.9547, 0.5927, 0.0208], ["O", 0.6348, 0.1069, 0.6957], ["O", 0.495, 0.36, 0.3846], ["O", 0.0429, 0.1831, 0.3939], ["O", 0.9029, 0.8455, 0.7187], ["O", 0.8727, 0.3831, 0.1214], ["O", 0.4451, 0.0288, 0.7659], ["O", 0.5839, 0.543, 0.4591], ["O", 0.1126, 0.9043, 0.0522], ["O", 0.5975, 0.8604, 0.7602], ["O", 0.3841, 0.6432, 0.9861], ["O", 0.0752, 0.4453, 0.1785], ["Ge", 0.8154, 0.3636, 0.9938], ["Si", 0.8462, 0.1185, 0.9529], ["O", 0.0378, 0.0558, 0.1888], ["O", 0.8293, 0.0387, 0.6298], ["O", 0.4807, 0.2356, 0.7767], ["O", 0.1717, 0.6955, 0.9943], ["Si", 0.6104, 0.0472, 0.3317], ["O", 0.2596, 0.6286, 0.8081], ["Si", 0.3868, 0.32, 0.1379], ["Ge", 0.3702, 0.6843, 0.7409], ["Si", 0.7189, 0.3577, 0.6302], ["Ge", 0.0634, 0.4637, 0.5775], ["O", 0.3506, 0.2081, 0.4152], ["O", 0.5839, 0.5527, 0.992], ["O", 0.6721, 0.9366, 0.9514], ["O", 0.1634, 0.1048, 0.0241], ["O", 0.9399, 0.3697, 0.3257], ["Ge", 0.8177, 0.9305, 0.394], ["O", 0.1137, 0.9704, 0.3949], ["O", 0.3238, 0.252, 0.0464], ["Si", 0.945, 0.4391, 0.2107], ["Si", 0.3239, 0.817, 0.2596], ["O", 0.9734, 0.5689, 0.5875]]}, "run_times": ["r²SCAN and HSE06 on the channel's crystal in our DFT code (4 atoms): 11 s on 16 vCPUs (Intel Xeon).", "melt, quench and vibrations of the glass with PET-MAD, 6 runs (120 atoms): 1,180 to 2,224 s each on 4 vCPUs (AMD EPYC, Intel Xeon).", "r²SCAN relaxation of the glass in our DFT code, 6 runs (120 atoms): 95 to 246 s each on 16 vCPUs (AMD EPYC, Intel Xeon).", "levels of the glass in our DFT code, once with HSE06 and twice with dielectric-dependent PBE0, 6 runs (120 atoms): 286 to 622 s each on 16 vCPUs (AMD EPYC).", "melt and quench of the insulator on the channel with PET-MAD, 10 runs (297 atoms): 707 to 2,420 s each on 16 vCPUs (AMD EPYC, Intel Xeon).", "r²SCAN relaxation of the stack in our DFT code, 10 runs (387 atoms): 380 to 1,516 s each on 16 vCPUs (AMD EPYC, Intel Xeon)."]}